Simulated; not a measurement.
{"step": "CH3NH2* → CH3NH* + H*", "face": "Ru(0001)", "about": "Part of a network of reactions for the thermal atomic layer deposition of Ru on itself. The slab was cut from the crystal at rev-vdW-DF2's lattice (a = 2.711, c = 4.276 Å), and is 6.4 Å thick, with its lowest 50% of atoms held. In rev-vdW-DF2's tests of this slab with Cl, CO and an adatom, a finer k-mesh than the energies' moved an energy of adsorption by up to 0.01 eV (0.5%), a wider cell (where the site was the same) by 0.01 eV (0.6%), and more held layers by 0.07 eV (3.3%), where the percentages are of those energies' mean size.", "method": "Plane-wave PAW DFT in our DFT code. rev-vdW-DF2 made the structures and vibrations, from starts that learned potentials proposed, and r²SCAN+rVV10, optB88-vdW and RPBE are single points on those structures. optB88-vdW is close kin to rev-vdW-DF2, so their agreement shows little, and RPBE has no dispersion, so it binds large fragments too weakly. A star marks what is adsorbed. Each fragment is alone in its cell on a clean face, where a film that grows is crowded and rough. Energies are electronic, with no zero-point energy unless they say so. The slab is Ru64, with its lowest 32 atoms held, in a cell of 1.02 nm² by 22.5 Å, with a dipole correction. Its k-mesh is 2×2 shifted for structures and 3×3 shifted for energies, which are extrapolated from a Gaussian smearing of 0.2 eV. Each energy had a search for lower electronic states. rev-vdW-DF2's also tested for a magnet, and the other methods have spin only where it found one. Wavenumbers are with the slab held still, so by the reduced mass the stretch of a bond to one of its atoms is too low, by up to about half where that atom is much the lighter. Reactants and products are each at their lowest found, and apart, from runs that aren't among those timed here. Free molecules and solids were relaxed in rev-vdW-DF2 too, in cells and meshes of their own, and each method has one cutoff for them and the slab. Atoms count as bonded within 1.22 times the sum of their covalent radii plus 0.1 Å, and hollows of different stacking aren't told apart.", "search": "The learned potential PET-MAD began 18 scans and 40 guesses with the bonds half made, and refined the lowest, which it also tried at 24 other places. DFT tried 3 of the lowest paths, and a lower one may exist. Moves between sites and conformers are taken to be faster than the step. One calculator jumped between all these structures, which is the likely cause of any warning on its trajectory's energy.", "known_errors": ["Against 15 barriers of small molecules on Ru, Rh, Ir and NiAl, derived from measurements (three are those of functionals that match molecular beams, one of them RPBE), the mean absolute error was 0.41 eV (46% of the mean size) in rev-vdW-DF2, 0.50 (55%) in r²SCAN+rVV10, 0.35 (39%) in optB88-vdW and 0.16 (18%) in RPBE. On average rev-vdW-DF2 put the 7 from the gas 0.56 eV (77%) too low, the 5 splittings on the surface 0.29 eV (31%) too low and the 3 recombinations 0.28 eV (22%) too high. In rev-vdW-DF2, 29 differences between them of over 0.2 eV (0.87 on average) were 58% off, and 86% had the right sign. So rev-vdW-DF2 missed our pass mark (0.2 eV and 25%, with differences under 50% off and 85% right in sign). RPBE met it. Trends between faces are barely tested. No measured case had a halogen, a precursor or a large ligand, or was on Mo or a silicide.", "A random 162 steps were searched again on PET-MAD alone, about three times as hard and from another seed. In rev-vdW-DF2 its top was over 0.1 eV lower (about 14% of a typical barrier) in 24, and that much higher in 11. Only 10 of the lower ones were converged saddles that lead to the products, and those were at most 0.5 eV lower.", "As a test of the program alone, VASP made r²SCAN+rVV10 single points on the same structures for 1099 steps of smaller fragments without spin. Its barriers differed from our DFT code's by a mean 0.004 eV (0.6% of their mean size), and by at most 0.03."], "outcome": "The top is a saddle that was converged on DFT's forces, with a negative curvature along its mode. DFT relaxations from its two sides gave the structures before and after it. Those could stop at 0.05 eV/Å, so either may be a shelf and no true minimum.", "top_above_the_reactants_eV": {"rev-vdW-DF2": 1.19, "r²SCAN+rVV10": 1.21, "optB88-vdW": 1.25, "RPBE": 1.37, "range": "0.18 eV, 14% of their mean size (0.06 eV without RPBE)"}, "top_above_the_free_molecule_eV": {"rev-vdW-DF2": -0.19, "r²SCAN+rVV10": -0.31, "optB88-vdW": -0.13, "RPBE": 0.73, "range": "1.04 eV, 306% of their mean size (0.18 eV without RPBE)", "signs": "differ, but only by RPBE's"}, "reaction_energy_eV": {"rev-vdW-DF2": -0.19, "r²SCAN+rVV10": -0.25, "optB88-vdW": -0.12, "RPBE": 0.02, "range": "0.27 eV, 186% of their mean size (0.13 eV without RPBE)", "signs": "too near zero to tell"}, "rates": {"about": "By transition-state theory, at kT/h over the highest in free energy of the top and the two sides, with no tunnelling, diffusion or count of equivalent paths. Where two fragments meet, a constant is per site, and is to be multiplied by both coverages. The adsorbate's atoms vibrate harmonically on a rigid slab, with imaginary modes and those under 50 cm⁻¹ raised to that, which understates the entropy of what is loosely bound.", "°C": [200, 300, 400], "forward": {"rev-vdW-DF2_zero_point_change_to_the_top_eV": -0.2, "rev-vdW-DF2_prefactor_over_the_top_at_300_°C_per_s": "3.4e+12", "log10_rate_constant_per_s": {"rev-vdW-DF2": [2.0, 3.9, 5.2], "r²SCAN+rVV10": [1.7, 3.7, 5.0], "optB88-vdW": [1.3, 3.3, 4.8], "RPBE": [0.1, 2.3, 3.9], "range": [1.9, 1.6, 1.3], "range_without_RPBE": [0.7, 0.6, 0.4]}}, "backward": {"rev-vdW-DF2_zero_point_change_to_the_top_eV": -0.02, "rev-vdW-DF2_prefactor_over_the_top_at_300_°C_per_s": "2.1e+13", "log10_rate_constant_per_s": {"rev-vdW-DF2": [-1.3, 1.3, 3.2], "r²SCAN+rVV10": [-2.2, 0.6, 2.5], "optB88-vdW": [-1.2, 1.4, 3.2], "RPBE": [-1.0, 1.6, 3.4], "range": [1.2, 1.0, 0.9], "range_without_RPBE": [1.0, 0.8, 0.7]}}, "from_the_gas": {"about": "Of an ideal gas that is trapped at every collision, and then either leaves or takes this step, on 15 sites a nm².", "collisions_per_site_and_s_at_10_Pa": [14000.0, 13000.0, 12000.0], "log10_chance_per_collision": {"rev-vdW-DF2": [-0.9, -1.3, -1.6], "r²SCAN+rVV10": [-0.1, -0.4, -0.7], "optB88-vdW": [-1.5, -1.8, -2.0], "RPBE": [-10.7, -9.4, -8.5], "range": [10.6, 9.0, 7.8], "range_without_RPBE": [1.4, 1.4, 1.3]}}}, "in_rev-vdW-DF2": {"apart": {"CH3NH2*": "N to 1 Ru", "CH3NH*": "N to 2 Ru", "H*": "H to 3 Ru"}, "along_the_path": {"before": {"eV_against_the_top_on_the_structures_mesh": -1.17, "parting_N5–H7_Å": 1.03, "bonded": "N to 1 Ru"}, "top": {"eV_against_the_top_on_the_structures_mesh": 0.0, "parting_N5–H7_Å": 1.42, "bonded": "N to 2 Ru; H to 1 Ru"}, "after": {"eV_against_the_top_on_the_structures_mesh": -1.36, "parting_N5–H7_Å": 2.94, "bonded": "N to 2 Ru; H to 3 Ru"}}, "at_the_top": {"bonds_to_the_slab_Å": {"N5–Ru(s)": [2.2, 2.24], "H7–Ru(s)": [1.71]}, "own_bonds_Å": {"C1–H2": 1.1, "C1–H3": 1.1, "C1–H4": 1.1, "C1–N5": 1.48, "N5–H6": 1.03}, "bader_charge_e": -0.1, "bader_charges_e": {"C1": 0.3, "H2": 0.04, "H3": 0.01, "H4": 0.02, "N5": -0.94, "H6": 0.37, "H7": 0.09}, "work_function_eV": {"clean": 5.3, "with_it": 4.46}, "d_band_centre_of_the_bonded_atoms_when_clean_eV": -1.46, "largest_move_of_a_slab_atom_Å": 0.08, "wavenumbers_cm-1": "1190i 93 114 170 198 248 411 467 947 974 1062 1083 1304 1380 1401 1427 1725 2868 2956 3015 3301", "structure_Å": "C1 0.00 0.00 2.85; H2 -0.52 0.87 3.27; H3 -0.75 -0.65 2.37; H4 0.50 -0.58 3.65; N5 0.98 0.47 1.84; H6 1.66 1.08 2.30; H7 1.93 -0.59 1.75; Ru(s) 1.63 -0.75 0.07; Ru(s) 0.29 1.55 0.05"}}, "notes": ["No barrier was sought between the gas and its adsorbed state."], "run_times": ["a search for a fragment's poses with the learned potential PET-MAD (71 atoms): 96 s on 16 vCPUs (AMD EPYC).", "a search for a step's saddles with the learned potential PET-MAD (71 atoms): 298 s on 16 vCPUs (AMD EPYC).", "rev-vdW-DF2 search for a saddle and its ends in our DFT code, with the learned potential PET-MAD choosing the steps (71 atoms): 516 s on 16 vCPUs (AMD EPYC).", "rev-vdW-DF2 relaxation of a slab in our DFT code (64 atoms): 29 s on 16 vCPUs (AMD EPYC).", "rev-vdW-DF2 single point on a slab in our DFT code, with a search for lower electronic states, 3 runs (64 to 71 atoms): 16 to 310 s each on 16 vCPUs (AMD EPYC).", "r²SCAN+rVV10 single point on a slab in our DFT code, with a search for lower electronic states, 2 runs (64 to 71 atoms): 111 to 130 s each on 16 vCPUs (AMD EPYC).", "optB88-vdW single point on a slab in our DFT code, with a search for lower electronic states, 2 runs (64 to 71 atoms): 32 to 41 s each on 16 vCPUs (AMD EPYC).", "RPBE single point on a slab in our DFT code, with a search for lower electronic states, 2 runs (64 to 71 atoms): 24 to 32 s each on 16 vCPUs (AMD EPYC).", "rev-vdW-DF2 force constants of an adsorbate by finite differences in our DFT code, 2 runs (71 atoms): 197 to 333 s each on 16 vCPUs (AMD EPYC)."]}